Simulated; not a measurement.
{"formula": "Ta3SnC2", "space_group": "P6_3/mmc", "property": "electric field gradients and quadrupole couplings", "method": {"name": "r²SCAN", "program": "dft", "known_error": "In our tests on 74 crystals, 83 quadrupole couplings of various elements lay typically 10% from the measured ones, and within 25% four times in five, though small ones can be far off."}, "notes": ["The gradients are for atoms at rest. Vzz is the tensor's principal value of largest size. A coupling is the size of eQVzz/h, for the isotope's tabulated quadrupole moment Q (Stone, IAEA, INDC(NDS)-0833, 2021). A site's number counts its element's sites in the structure's order.", "Spin–orbit coupling is left out, which can move the gradients at and beside Ta and Sn. In our tests it moved some heavy elements' by next to nothing, and Bi's in Bi₂Se₃ by over half.", "The remaining notes are on the crystal's structure and ground state.", "r²SCAN puts grey tin, the reference for Sn, about 0.1 eV per atom too far below white tin, the metal (against the real difference in Mehl et al., arXiv:2010.07168). So a metal's formation energy can be about 0.1 eV too high for each Sn atom, as our fit to measured intermetallics also finds, with a wide scatter. That changes its energy above the hull only where elemental Sn is a competing phase."], "caution": "Some of these results are doubtful; see the notes after them.", "structure": {"cell": {"a": 3.163, "c": 19.418}, "sites": [["Ta", "2a", 0, 0, 0], ["Ta", "4f", "1/3", "2/3", 0.1285], ["Sn", "2b", 0, 0, 0.25], ["C", "4f", "1/3", "2/3", 0.567]], "relaxed_in": "r²SCAN", "starting_structure": "a calculated one from the Open Quantum Materials Database"}, "values": {"sites": {"Ta1": {"Vzz_1e21_V_per_m2": -2.41, "asymmetry": 0.0, "Vzz_axis": "along c", "isotope": "181Ta", "quadrupole_coupling_size_MHz": 185, "highest_NQR_line_MHz": 39.6}, "Ta2": {"Vzz_1e21_V_per_m2": 11.1, "asymmetry": 0.0, "Vzz_axis": "along c", "isotope": "181Ta", "quadrupole_coupling_size_MHz": 849, "highest_NQR_line_MHz": 182}, "Sn": {"Vzz_1e21_V_per_m2": -23.2, "asymmetry": 0.0}, "C": {"Vzz_1e21_V_per_m2": -0.04}}}, "ground_state": {"method": "r²SCAN", "program": "dft", "energy_above_hull_meV_per_atom": 120, "magnetic_order": "none"}, "notes_on_the_results": {"notes": ["By Löwdin's projections, Ta1's d orbitals hold 3.76 electrons, and dxy + dx²−y² − (dxz + dyz)/2 − dz² is 0.00, with z along the axis of Vzz; Ta2's d orbitals hold 4.05 electrons, and dxy + dx²−y² − (dxz + dyz)/2 − dz² is −0.04, with z along the axis of Vzz. These counts move charge from anions to cations, so they compare only between sites with like neighbours, and to about 0.03 electron. A positive imbalance makes Vzz more positive, but uneven p orbitals, which aren't counted, often outweigh it.", "At Sn and C, a coarser mesh of k-points may change the gradient by up to a quarter, or by 0.04 × 10²¹ V/m² where it is small.", "At C the asymmetry comes out as 0.00. Only Vzz is given as a value, and it shows only that the gradient is near zero, since in a metal so small a one may be mostly the k-mesh's noise."]}, "run_times": {"this_property": ["r²SCAN single point with electric field gradients (12 atoms, 1,600 k-points): 10 s on 16 vCPUs (Intel Xeon).", "r²SCAN single point with electric field gradients (12 atoms, 768 k-points): 14 s on 4 vCPUs (Intel Xeon).", "r²SCAN single point (12 atoms, 768 k-points): 22 s on 4 vCPUs (Intel Xeon).", "Together these used 5.1 vCPU-minutes."]}}